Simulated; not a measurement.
{"formula": "Sr2PdCu2", "space_group": "C2/m", "property": "relaxed structure and formation energy", "method": {"name": "r²SCAN", "program": "dft", "known_error": "On alloys and other crystals with few anions or none in our tests, it missed measured formation enthalpies by 0.05 eV per atom and volumes by 1.5% on average. Its competing phases and elements may have used any of our builds. Put on one zero, their energies agreed within 0.13 meV per atom in nine of ten, but about one magnetic run in fifty ended in another state."}, "notes": ["A learned potential took the relaxation's first steps, and DFT finished it. No distortion of lower symmetry was looked for, except any that an order of spins or orbitals brings, so the crystal may be unstable against one.", "The hull is built from a list of measured and predicted phases of these elements, in the same method. Most of those were relaxed by a learned potential and then loosely by DFT, which in a few left the potential's cell as it was.", "In our tests the cohesive energies of 22 transition metals missed by 0.4 eV per atom on average, and a compound carries its elements' errors in proportion.", "The states at the Fermi level are averaged over about 0.1 eV.", "A label such as Sr1 counts that element's sites, in the structure's order.", "The formation energy is relative to fcc Sr (ferromagnetic in r²SCAN, unlike the real metal; the moments lower that metal by about 8 meV per Sr atom), fcc Pd (ferromagnetic in r²SCAN, unlike the real metal; the moments lower that metal by about 10 meV per Pd atom) and fcc Cu.", "Our list of phases has no other structure of this formula, so none was compared."], "values": {"formation_energy_eV_per_atom": -0.245, "energy_above_hull_meV_per_atom": 50, "cohesive_energy_eV_per_atom": 3.34, "band_gap_eV": 0.0, "states_at_fermi_level_per_eV_per_atom": 0.41, "unenhanced_sommerfeld_coefficient_mJ_per_K2_per_mol_of_atoms": 0.97, "density_g_per_cm3": 5.48, "volume_Å3_per_atom": 24.78, "magnetic_order": "none", "dimensions_of_bonding": 3, "is_polar": false, "nearest_neighbours_Å": {"Cu–Cu": 2.39, "Pd–Cu": 2.55, "Sr–Cu": 3.1}, "neighbours": {"Sr1": "6 Cu at 3.10 to 3.37 Å, 2 Pd at 3.13 Å and 3 Sr (2 at 3.93 and 1 at 3.94 Å)", "Sr2": "7 Cu at 3.22 to 3.52 Å and 4 Pd (2 at 3.22, 1 at 3.26 and 1 at 3.30 Å)", "Pd": "3 Cu at 2.55 Å and 6 Sr at 3.13 to 3.30 Å", "Cu1": "1 Cu at 2.39 Å, 2 Pd at 2.55 Å and 6 Sr at 3.10 to 3.27 Å", "Cu2": "1 Cu at 2.50 Å, 1 Pd at 2.55 Å (Cu–Cu–Pd 118°) and 7 Sr at 3.11 to 3.52 Å"}, "lowest_mixture_of_other_formulas": [{"formula": "Sr3Pd2", "space_group": "R-3", "share_of_atoms": 0.5, "formation_energy_eV_per_atom": -0.538, "structure_is_by_analogy": true}, {"formula": "SrCu3", "space_group": "R-3m", "share_of_atoms": 0.36, "formation_energy_eV_per_atom": -0.062, "structure_is_from": "OQMD"}, {"formula": "SrCu13", "space_group": "Fm-3c", "share_of_atoms": 0.14, "formation_energy_eV_per_atom": -0.031, "structure_is_by_analogy": true}], "energy_above_that_mixture_meV_per_atom": 50}, "structure": {"cell": {"a": 11.192, "b": 4.349, "c": 11.32, "beta": 115.93}, "sites": [["Sr", "4i", 0.095, 0, 0.3891], ["Sr", "4i", 0.3, 0, 0.8629], ["Pd", "4i", 0.4289, 0, 0.1832], ["Cu", "4i", 0.0368, 0, 0.9157], ["Cu", "4i", 0.398, 0, 0.393]], "relaxed_in": "r²SCAN", "before_relaxation": {"source": "a calculated one from the Alexandria database", "space_group": "C2/m", "cell": {"a": 11.24, "b": 4.396, "c": 11.458, "beta": 116.34}, "sites": [["Sr", "4i", 0.0938, 0, 0.389], ["Sr", "4i", 0.3008, 0, 0.8626], ["Pd", "4i", 0.4281, 0, 0.1838], ["Cu", "4i", 0.0375, 0, 0.9157], ["Cu", "4i", 0.3944, 0, 0.3926]]}}, "notes_on_the_results": {"notes": ["No lower state came from starting with parallel spins."]}, "run_times": {"relaxation_and_ground_state": ["The learned potential PET-MAD, first guess at the structure, which DFT may not use (10 atoms): 12 s on 4 vCPUs (AMD EPYC).", "r²SCAN single point, 2 runs (10 atoms): 16 s (128 k-points, light settings) and 19 s (40 k-points, spin-polarised) on 4 vCPUs (AMD EPYC).", "r²SCAN single point, 3 runs (10 atoms): from 8 s (128 k-points, spin-polarised, light settings) to 16 s (450 k-points) on 16 vCPUs (AMD EPYC), summing to 35 s.", "r²SCAN relaxation (10 atoms, 200 k-points, 4 steps): 15 s on 16 vCPUs (AMD EPYC).", "r²SCAN single point with band energies (10 atoms, 200 k-points, bands at 278 k-points): 24 s on 16 vCPUs (AMD EPYC).", "Together these used 23 vCPU-minutes."]}}